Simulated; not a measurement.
{"formula": "WMoS4", "space_group": "P-3m1", "property": "lattice thermal conductivity", "of": {"temperature_K": 600}, "method": {"name": "the phonons' Boltzmann equation with three-phonon, four-phonon and isotope scattering, and wave-like tunnelling between branches, on forces from r²SCAN+rVV10", "program": "The DFT code, phono3py 4.13 and FourPhonon 1.3, with our own scripts for the force constants", "known_error": "In our test of r²SCAN+rVV10 near 300 K on 14 crystals of layers or chains, and none of molecules, it was typically a factor of 1.4 from the measured value, and mostly too high."}, "notes": ["W and Mo are ordered here on sites with like surroundings, over which a real sample may mix them at random. The conductivity is the ordered model's. Scattering by disorder is left out, so the disordered alloy's may be several times lower, above all where it mixes unlike masses.", "The conductivity is a mean over directions, for the perfect lattice as it is at 0 K, whether or not that survives to this temperature.", "The force constants were fitted to the forces in 90 randomly displaced supercells, with Born charges found by perturbation theory with r²SCAN.", "Across weak bonds the value is the least sure: in three layered crystals, other random supercells moved it by 11 to 24%, and the ratio of the best direction to the worst by up to 37%.", "The strongest bonds set the cubic forces' share, which says little of a loosely held atom.", "The carriers' medians are weighted by the heat that each mode carries, and that of the free path needn't be the product of the other two. These medians follow whichever modes still carry the heat, so more scattering can raise them.", "The carriers' speed along a direction is only its part that way, and the figures that name no direction are of the mean.", "Branches are counted from the lowest at each wavevector.", "The phonons' mesh has 675 wavevectors, and a listed mode's share of the heat is that of all its equivalent wavevectors together. The modes nearest Γ also stand for the longer waves that the mesh misses, so their shares, and those of the lowest frequencies, depend on the mesh.", "The grains' walls are taken to scatter every phonon. The values by axis within one grain have the bulk crystal's tunnelling.", "An element's sites are numbered in the order in which the structure lists them.", "Wavevectors q are in the reciprocal axes of the conventional cell.", "The values leave out spin–orbit coupling."], "caution": "Some of these results are doubtful; see the notes after them.", "values": {"conductivity_W_per_m_K": 48, "conductivity_by_axis_W_per_m_K": {"a": 72, "b": 72, "c": 0.65}, "isotopically_pure_conductivity_W_per_m_K": 54, "conductivity_in_100_nm_grains_W_per_m_K": 22, "conductivity_by_axis_within_one_100_nm_grain_W_per_m_K": {"a": 32, "b": 32, "c": 0.32}, "frequency_below_which_heat_is_carried_in_100_nm_grains_cm-1": {"50%": 116, "90%": 167}, "percent_of_heat_by_the_lowest_three_branches_in_100_nm_grains": 26, "lattice_thermal_diffusivity_mm2_per_s": 22, "isochoric_heat_capacity_MJ_per_m3_K": 2.19, "heat_carriers": {"median_free_path_nm": 140, "median_speed_km_per_s": 3.1, "median_lifetime_ps": 30, "percent_of_heat_capacity_that_carries_half_the_heat": 5.2}, "heat_carriers_along_the_best_direction": {"median_speed_km_per_s": 2.6, "median_lifetime_ps": 29, "percent_of_heat_capacity_that_carries_half_the_heat": 3.2}, "heat_carriers_along_the_worst_direction": {"median_speed_km_per_s": 1.5, "median_lifetime_ps": 67, "percent_of_heat_capacity_that_carries_half_the_heat": 0.03}, "frequency_below_which_heat_is_carried_cm-1": {"50%": 112, "90%": 154}, "percent_of_heat_by_frequency_cm-1": {"0 to 60": 14, "60 to 80": 13, "80 to 100": 18, "100 to 120": 20, "120 to 140": 19, "140 to 160": 9, "160 to 180": 5, "over 180": 4}, "percent_of_heat_by_branch": {"1": 10, "2": 9, "3": 7, "4": 7, "5": 9, "6": 9, "7 to 36": 50}, "modes_that_carry_the_most_heat": [{"branch": 9, "at": "q = (1/15, 1/15, 1/3)", "equivalent_wavevectors": 12, "frequency_cm-1": 79, "speed_km_per_s": 4.9, "lifetime_ps": 39, "percent_of_heat": 1.5}, {"branch": 10, "at": "q = (1/15, 1/15, 1/3)", "equivalent_wavevectors": 12, "frequency_cm-1": 80, "speed_km_per_s": 4.7, "lifetime_ps": 40, "percent_of_heat": 1.2}, {"branch": 8, "at": "q = (1/15, 0, 0)", "equivalent_wavevectors": 6, "frequency_cm-1": 48, "speed_km_per_s": 4.5, "lifetime_ps": 37, "percent_of_heat": 0.8}, {"branch": 9, "at": "q = (2/15, 1/15, 1/3)", "equivalent_wavevectors": 12, "frequency_cm-1": 112, "speed_km_per_s": 3.9, "lifetime_ps": 40, "percent_of_heat": 0.8}, {"branch": 9, "at": "q = (2/15, 1/15, 0)", "equivalent_wavevectors": 12, "frequency_cm-1": 112, "speed_km_per_s": 3.9, "lifetime_ps": 40, "percent_of_heat": 0.8}, {"branch": 10, "at": "q = (1/15, 2/15, 1/3)", "equivalent_wavevectors": 12, "frequency_cm-1": 112, "speed_km_per_s": 3.8, "lifetime_ps": 39, "percent_of_heat": 0.8}, {"branch": 9, "at": "q = (1/15, 2/15, 1/3)", "equivalent_wavevectors": 12, "frequency_cm-1": 112, "speed_km_per_s": 3.9, "lifetime_ps": 38, "percent_of_heat": 0.7}, {"branch": 10, "at": "q = (2/15, 1/15, 1/3)", "equivalent_wavevectors": 12, "frequency_cm-1": 112, "speed_km_per_s": 3.9, "lifetime_ps": 38, "percent_of_heat": 0.7}], "heat_capacity_weighted_anharmonic_linewidth_percent_of_frequency": 0.38, "cubic_forces_at_classical_thermal_displacements_percent_of_harmonic": 17, "four_phonon_percent_of_heat_carrying_phonons_scattering": 9, "tunnelling_percent_of_conductivity": 0}, "structure": {"cell": {"a": 3.172, "c": 24.925}, "sites": [["W", "2d", "1/3", "2/3", 0.1253], ["Mo", "2d", "1/3", "2/3", 0.6247], ["S", "2d", "1/3", "2/3", 0.3128], ["S", "2d", "1/3", "2/3", 0.4377], ["S", "2d", "1/3", "2/3", 0.8121], ["S", "2d", "1/3", "2/3", 0.9374]], "relaxed_in": "r²SCAN+rVV10", "starting_structure": "a calculated one from the Alexandria database"}, "ground_state": {"method": "r²SCAN+rVV10", "program": "dft", "energy_above_hull_meV_per_atom": 0, "magnetic_order": "none"}, "notes_on_the_results": {"notes": ["The conductivity would be 19% higher without four-phonon scattering, and 31% lower in the relaxation-time approximation.", "Our own correction for the longest sound waves, which phono3py's mesh samples poorly, gives 2% of the conductivity.", "By the fitted force constants, the lowest optical mode at Γ is 19 cm⁻¹, moving the atoms mostly perpendicular to c, with 58% of its kinetic energy on W, 29% on S (10% on S3) and 14% on Mo; and the lowest mode of the waves that double the cell, at A, is 10 cm⁻¹, moving the atoms mostly perpendicular to c, with 68% of its kinetic energy on W and 27% on S (12% on S4 and 12% on S3). Under 40 cm⁻¹ the fit can be off by tens of cm⁻¹, and can hide a weak instability.", "In its harmonic spectrum, by frozen waves, a mode at Γ or on the zone's boundary is too soft, beside the calculation's noise, to be sure of its frequency or that it's real.", "The remaining notes are on the crystal's structure and ground state.", "The crystal's relaxation moved far from the starting structure.", "At its size, the gap in r²SCAN+rVV10 is typically 20 to 40% too narrow, by our tests, and can be under half the real one."]}, "run_times": {"this_property": ["Drawing of randomly displaced supercells: 1 s on 4 vCPUs (AMD EPYC).", "r²SCAN+rVV10 single point, 94 runs: from 8 s (36 atoms, 12 k-points) to 26 s (60 atoms, 12 k-points) on 16 vCPUs, summing to 22 min.", "r²SCAN DFPT permittivity and Born charges with their ground state (12 atoms, 144 k-points, further k-points of its own for the field's response): 18 s on 16 vCPUs (AMD EPYC).", "phono3py and FourPhonon, phonon Boltzmann transport with three-phonon scattering and randomly sampled four-phonon processes, after a fit of force constants to given forces (12 atoms, 675 three-phonon q-points): 7.0 min on 16 vCPUs (AMD EPYC).", "Together these used 7.8 vCPU-hours."]}}